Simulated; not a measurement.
{"formula": "Ba2SrWO6", "space_group": "R-3", "property": "band gap", "method": {"name": "HSE06, without phonons or spin–orbit coupling, but for the values that name the coupling", "program": "dft", "known_error": "In our tests on 35 oxides of early transition metals to which it gave over 4 eV, HSE06's gap was always wider than the measured one, mostly an edge of absorption, by 1.0 eV on average."}, "notes": ["The change that spin–orbit coupling makes to the gap is from HSE06 made self-consistent with it.", "Coordinates of k are in the reciprocal axes of the conventional cell."], "structure": {"cell": {"a": 6.124, "c": 14.635}, "sites": [["Ba", "6c", 0, 0, 0.2525], ["Sr", "3a", 0, 0, 0], ["W", "3b", 0, 0, 0.5], ["O", "18f", 0.0443, 0.4613, 0.2426]], "relaxed_in": "r²SCAN", "starting_structure": "a calculated one from the Materials Project"}, "values": {"band_gap_eV": 4.46, "gap_type": "direct", "valence_top_at": "zone-boundary point k = (0, 0.5, 1)", "conduction_bottom_at": "zone-boundary point k = (0, 0.5, 1)", "least_direct_gap_eV": 4.46, "band_gap_with_spin_orbit_eV": 4.44, "least_direct_gap_with_spin_orbit_eV": 4.44}, "ground_state": {"method": "r²SCAN", "program": "dft", "energy_above_hull_meV_per_atom": 0, "band_gap_eV": 3.46, "band_gap_with_spin_orbit_eV": 3.43, "magnetic_order": "none"}, "run_times": {"this_property": ["HSE06 single point with band energies, 2 runs (10 atoms, 3×3×3 k-mesh, bands at 2 k-points): 17 to 20 s each on 16 vCPUs (Intel Xeon).", "HSE06+SOC single point with band energies (10 atoms, 3×3×3 k-mesh, bands at 2 k-points): 57 s on 16 vCPUs (Intel Xeon).", "Together these used 25 vCPU-minutes."]}}